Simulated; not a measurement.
{"material": "amorphous Si₆₄Al₃₆ oxynitride with 8% N", "family": "silicate glasses and oxynitrides", "design": {"base": "Si", "second": "Al", "second_percent": 36, "third": null, "third_percent": 0, "fourth": null, "fourth_percent": 0, "nitrogen": 8}, "nominal_atomic_percent": {"Al": 13.09, "N": 5.09, "O": 58.55, "Si": 23.27}, "method": "One cell of this glass, which learned potentials quenched from the melt and DFT then relaxed. One cell's values scatter about the glass's. Springs kept the hot anions from pairing. So fast a quench leaves more disorder than a real glass has, and the composition may really crystallise or unmix. VASP then calculated the cells in r²SCAN+rVV10 at one k-point, without spin. A cell counts as relaxed if no force is over 0.15 eV/Å. A learned potential proposes how the ions follow a strain or a field, and directions in which it slides are pinned. That can leave one cell's modulus a fifth too high. The moduli are Voigt's averages, an upper bound. Neighbours are counted within 1.32 times the cation's usual distance to its three nearest anions, and their means are over the cations. The mean bond length averages each kind of bond's median. The formation energy is from the elements' crystals and molecules, whose runs had their own cutoff and k-meshes, with no correction. The electrons' responses are plain r²SCAN's. The spectrum is of independent electrons on a finer mesh, with the empty bands raised by HSE06's shift. Tauc's line is fitted where α is 30,000 to 200,000 per cm, and no gap is given where it ends well below the cells' lowest transitions. The index is at 633 nm, from ε∞ in a finite field, with that spectrum's dispersion.", "check_against_measurements": {"summary": "Against measurements on dense films and bulk glasses of oxides and oxynitrides, this method's mean error, and its root-mean-square error in a change, were: density 1% low and 5% (45 cases); Young's modulus 18% low and 21% (29 cases); index 1% high and 3% (34 cases); dielectric constant κ 3% low and 37% (76 cases); Tauc gap 13% low and 23% (31 cases, and 1 with no value). Over amorphous materials of all sorts, they were 1% high and 2% for 50 bond lengths, and 1% high and 13% for 53 coordination numbers. No formation energy or thermal conductivity was compared.", "properties": {"density": {"bar": "met", "least_change_taken_as_resolved": "12%"}, "Young's modulus": {"bar": "missed, with an error in a change of 21% (23% among films), against a bar of 11% and 64% for predicting no change", "least_change_taken_as_resolved": "26%"}, "refractive index": {"bar": "missed, with an error in a change of 4.1% among films, against a bar of 3.5% and 19% for predicting no change", "least_change_taken_as_resolved": "7%"}, "dielectric constant κ": {"bar": "missed, with an error in a change of 37% (45% among films), against a bar of 15% and 90% for predicting no change", "least_change_taken_as_resolved": "57%"}, "Tauc gap": {"bar": "missed, with an error in a change of 23%, against a bar of 9% and 39% for predicting no change", "least_change_taken_as_resolved": "26%"}, "mean bond length": {"bar": "missed, with an error in a change of 2.7% among films, against a bar of 2% and 22% for predicting no change", "least_change_taken_as_resolved": "4%"}, "mean coordination number": {"bar": "missed, with an error in a change of 13% (15% among films), against a bar of 10% and 69% for predicting no change", "least_change_taken_as_resolved": "17%"}}}, "atoms_in_the_cell": {"Al": 13, "N": 5, "O": 58, "Si": 23}, "density_g_per_cm3": 2.678, "youngs_modulus_gpa": 109.746, "mean_coordination": 4.194, "mean_bond_length_angstrom": 1.709, "formation_energy_ev_per_atom": -2.836, "static_dielectric_constant": 6.011, "refractive_index": 1.599, "tauc_gap_ev": 6.019, "bulk_modulus_gpa": 66.028, "shear_modulus_gpa": 44.868, "electronic_dielectric_constant": 2.521, "hse06_gap_between_levels_at_gamma_ev": 4.842, "failures": [], "structure_from_the_learned_potential": {"cubic_cell_side_angstrom": 10.761, "positions_angstrom": {"Al": [[3.853, 5.184, 3.905], [5.418, 4.27, 10.318], [9.487, 9.489, 8.778], [8.099, 0.709, 1.65], [10.28, 6.016, 8.009], [4.678, 9.61, 0.543], [7.242, 7.592, 6.843], [4.086, 3.844, 7.202], [7.832, 4.053, 1.623], [2.856, 3.777, 1.675], [2.827, 7.901, 10.624], [7.909, 9.46, 4.137], [8.919, 2.398, 7.068]], "N": [[5.188, 6.251, 3.228], [10.182, 9.232, 7.055], [6.951, 6.143, 5.466], [7.604, 7.873, 3.287], [5.099, 0.433, 1.514]], "O": [[0.602, 9.517, 1.959], [10.349, 2.421, 10.425], [5.544, 9.027, 9.929], [0.521, 7.331, 8.441], [2.443, 3.37, 7.456], [10.242, 9.13, 10.304], [9.705, 10.038, 4.384], [4.807, 10.534, 6.465], [4.36, 3.97, 5.38], [5.879, 2.268, 10.06], [8.077, 2.47, 8.583], [9.69, 0.457, 8.789], [4.392, 3.195, 0.835], [1.345, 7.445, 0.492], [7.528, 5.164, 2.863], [0.856, 0.366, 6.019], [8.613, 3.811, 6.099], [1.97, 9.484, 8.206], [1.731, 7.955, 6.156], [3.005, 9.735, 10.557], [7.428, 8.626, 0.618], [4.264, 8.076, 5.601], [7.27, 4.324, 10.642], [1.472, 0.981, 9.474], [5.008, 2.343, 7.206], [2.995, 1.495, 5.001], [8.808, 6.531, 7.049], [0.888, 0.78, 3.526], [7.748, 0.65, 10.704], [0.395, 4.999, 6.933], [6.933, 2.395, 1.713], [7.219, 4.876, 7.997], [2.616, 6.121, 4.603], [9.856, 1.227, 1.963], [7.306, 6.684, 9.867], [3.887, 0.56, 8.764], [3.398, 3.475, 3.313], [9.506, 3.741, 1.708], [3.527, 7.096, 9.314], [10.694, 2.551, 7.784], [4.976, 9.884, 3.938], [6.849, 9.051, 5.665], [4.089, 7.984, 1.227], [9.51, 5.227, 9.359], [5.313, 1.798, 3.956], [3.113, 5.504, 1.914], [6.475, 0.447, 8.335], [7.204, 0.2, 3.282], [7.868, 8.764, 8.564], [8.935, 9.854, 2.139], [1.344, 2.996, 1.489], [8.978, 0.912, 6.166], [4.723, 4.769, 8.715], [5.785, 7.284, 7.84], [5.178, 5.749, 0.426], [3.603, 6.015, 6.962], [0.842, 2.893, 5.349], [9.715, 7.451, 1.497]], "Si": [[0.0, 1.556, 9.155], [7.219, 1.418, 9.39], [10.101, 10.535, 6.01], [5.185, 9.357, 5.467], [6.95, 8.256, 9.847], [7.88, 5.177, 6.492], [8.377, 8.254, 1.851], [1.38, 1.42, 4.919], [3.006, 7.057, 5.806], [5.53, 1.969, 0.893], [7.927, 5.267, 9.426], [5.045, 0.822, 7.668], [0.118, 8.388, 0.811], [4.05, 2.601, 4.527], [4.495, 6.417, 1.701], [6.843, 6.333, 3.754], [5.575, 0.405, 3.18], [10.488, 10.575, 2.819], [0.915, 8.501, 7.428], [2.547, 10.581, 9.2], [0.982, 3.545, 6.86], [4.504, 6.42, 8.284], [10.557, 2.673, 1.235]]}}, "structure_relaxed_by_dft": {"cubic_cell_side_angstrom": 10.734, "positions_angstrom": {"Al": [[3.822, 5.167, 3.865], [5.42, 4.256, 10.294], [9.442, 9.465, 8.745], [8.076, 0.715, 1.649], [10.276, 6.003, 7.986], [4.659, 9.592, 0.545], [7.239, 7.6, 6.862], [4.082, 3.854, 7.175], [7.821, 4.047, 1.642], [2.853, 3.755, 1.667], [2.804, 7.888, 10.604], [7.889, 9.446, 4.131], [8.892, 2.398, 7.038]], "N": [[5.165, 6.251, 3.235], [10.148, 9.189, 7.032], [6.939, 6.161, 5.475], [7.563, 7.865, 3.281], [5.089, 0.433, 1.515]], "O": [[0.593, 9.466, 1.935], [10.3, 2.439, 10.394], [5.502, 9.026, 9.881], [0.567, 7.299, 8.416], [2.443, 3.356, 7.427], [10.196, 9.072, 10.255], [9.684, 10.007, 4.367], [4.771, 10.488, 6.465], [4.355, 3.984, 5.36], [5.874, 2.27, 10.031], [8.07, 2.479, 8.561], [9.656, 0.453, 8.773], [4.39, 3.193, 0.831], [1.331, 7.393, 0.493], [7.494, 5.158, 2.871], [0.856, 0.356, 6.003], [8.579, 3.805, 6.072], [1.96, 9.491, 8.176], [1.75, 7.957, 6.135], [2.977, 9.717, 10.541], [7.359, 8.616, 0.61], [4.279, 8.03, 5.589], [7.268, 4.311, 10.632], [1.462, 1.003, 9.462], [4.993, 2.339, 7.156], [3.001, 1.48, 4.997], [8.797, 6.517, 7.055], [0.902, 0.757, 3.502], [7.727, 0.643, 10.678], [0.397, 4.987, 6.894], [6.928, 2.39, 1.716], [7.203, 4.864, 7.99], [2.592, 6.088, 4.596], [9.838, 1.218, 1.946], [7.338, 6.672, 9.866], [3.885, 0.578, 8.761], [3.392, 3.444, 3.3], [9.494, 3.739, 1.736], [3.489, 7.08, 9.292], [10.663, 2.544, 7.75], [4.964, 9.858, 3.931], [6.843, 9.047, 5.66], [4.074, 7.971, 1.224], [9.518, 5.197, 9.334], [5.322, 1.8, 3.963], [3.12, 5.479, 1.92], [6.471, 0.454, 8.298], [7.193, 0.207, 3.278], [7.824, 8.737, 8.509], [8.903, 9.825, 2.127], [1.353, 2.962, 1.478], [8.951, 0.906, 6.147], [4.708, 4.75, 8.703], [5.78, 7.27, 7.874], [5.181, 5.748, 0.417], [3.606, 5.987, 6.949], [0.84, 2.876, 5.317], [9.648, 7.41, 1.468]], "Si": [[10.72, 1.565, 9.131], [7.213, 1.42, 9.361], [10.072, 10.498, 5.993], [5.175, 9.327, 5.459], [6.898, 8.227, 9.799], [7.862, 5.177, 6.48], [8.322, 8.233, 1.834], [1.387, 1.4, 4.897], [3.005, 7.03, 5.788], [5.525, 1.962, 0.891], [7.933, 5.246, 9.413], [5.032, 0.824, 7.647], [0.096, 8.333, 0.796], [4.053, 2.598, 4.533], [4.496, 6.408, 1.698], [6.814, 6.332, 3.766], [5.563, 0.409, 3.179], [10.464, 10.533, 2.799], [0.922, 8.485, 7.407], [2.537, 10.574, 9.186], [0.983, 3.532, 6.826], [4.487, 6.402, 8.284], [10.532, 2.668, 1.234]]}}, "run_times": ["melt and quench on the learned potential PET-MAD-S 1.6 (with VASP's single points, to correct its pressure), 6 runs (99 atoms): 6,602 to 10,008 s each on 4 vCPUs (AMD EPYC).", "r²SCAN+rVV10 relaxation in VASP, 6 runs (99 atoms): 216 to 898 s each on 16 vCPUs (AMD EPYC, Intel Xeon).", "r²SCAN response to a field in VASP, 4 runs (99 atoms): 564 to 1,256 s each on 16 vCPUs (AMD EPYC, Intel Xeon).", "r²SCAN+rVV10 force constants in VASP, 4 runs (99 atoms): 355 to 768 s each on 16 vCPUs (AMD EPYC, Intel Xeon).", "r²SCAN+rVV10 elastic constants in VASP, 5 runs (99 atoms): 585 to 1,316 s each on 16 vCPUs (AMD EPYC, Intel Xeon).", "HSE06 levels in VASP, 4 runs (99 atoms): 80 to 131 s each on 16 vCPUs (AMD EPYC, Intel Xeon).", "r²SCAN optical spectrum in VASP, 4 runs (99 atoms): 313 to 477 s each on 16 vCPUs (Intel Xeon).", "r²SCAN+rVV10 elastic constants in VASP, with no result: 603 s on 16 vCPUs (Intel Xeon)."]}